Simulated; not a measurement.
{"formula": "LiTaO3", "space_group": "Cmcm", "property": "Seebeck coefficient against doping and temperature", "of": {"carriers": "electrons"}, "method": {"name": "Boltzmann equation at a constant relaxation time, on HSE06's bands with spin–orbit coupling, as our own script fitted them to its levels and r²SCAN's", "program": "The DFT code and BoltzTraP2 26.3.1", "known_error": "In our only tests with gaps over 1 eV in r²SCAN, on three oxides and TiCoSb, whose gaps reach 2.2 eV, it fell short of all 14 measured coefficients, typically by a third."}, "notes": ["BoltzTraP2 interpolated the bands from 240 k-points that symmetry leaves distinct, and misses further points near the edges by about 1 meV.", "Each mass is that of one parabolic band with as many electrons and the same conductivity or Seebeck coefficient.", "While one sign of carrier conducts, the coefficient depends on how the relaxation time changes with energy, and not on its length. The second set of values has scattering in proportion to the density of states, which in doped crystals missed measurements by more, nearly always falling short, and sometimes had the wrong sign.", "Doping only moves the Fermi level in the static crystal's bands, which is crude at 10²¹ per cm³. Phonon drag and polarons are left out, and whether the crystal can be so doped or so heated isn't calculated.", "The remaining notes are on the crystal's structure and ground state.", "In a wide-gap oxide of Ti, V, Nb, Ta, Mo or W, the gap in r²SCAN is typically 0 to 15% below the measured edge of absorption, by our tests."], "caution": "Some of these results are doubtful; see the notes after them.", "structure": {"cell": {"a": 7.47, "b": 7.589, "c": 7.639}, "sites": [["Li", "4c", 0, 0.0142, 0.25], ["Li", "4c", 0, 0.4582, 0.25], ["Ta", "8d", 0.25, 0.25, 0], ["O", "8e", 0.3195, 0, 0], ["O", "8f", 0, 0.1841, 0.5613], ["O", "8g", 0.1832, 0.2344, 0.25]], "relaxed_in": "r²SCAN", "starting_structure": "a guess, made by putting other elements into another crystal's structure, and relaxing or resizing it with learned potentials"}, "values": {"net_doping_per_cm3": [1e+18, 1e+19, 1e+20, 1e+21], "seebeck_coefficient_microvolt_per_K": {"300 K": [-473, -280, -119, -31], "600 K": [-582, -385, -202, -66], "900 K": [-644, -447, -256, -100]}, "seebeck_coefficient_with_scattering_by_density_of_states_microvolt_per_K": {"300 K": [-408, -218, -69, -16], "600 K": [-509, -314, -138, -32], "900 K": [-572, -375, -189, -50]}, "seebeck_coefficient_by_axis_microvolt_per_K": {"a": {"300 K": [-443, -249, -86, -92], "600 K": [-541, -345, -168, -195], "900 K": [-669, -474, -304, -242]}, "b": {"300 K": [-475, -282, -121, -29], "600 K": [-583, -386, -203, -58], "900 K": [-642, -444, -252, -86]}, "c": {"300 K": [-474, -281, -120, -32], "600 K": [-583, -386, -203, -68], "900 K": [-645, -448, -257, -100]}}, "conductivity_over_relaxation_time_1e18_per_ohm_m_s": {"300 K": [0.051, 0.51, 5.0, 45], "600 K": [0.049, 0.49, 4.9, 44], "900 K": [0.048, 0.48, 4.7, 43]}, "conductivity_over_relaxation_time_by_axis_1e18_per_ohm_m_s": {"a": {"300 K": [0.0069, 0.066, 0.5, 2.2], "600 K": [0.0049, 0.048, 0.4, 3.9], "900 K": [0.0043, 0.043, 0.41, 6.1]}, "b": {"300 K": [0.077, 0.77, 7.6, 69], "600 K": [0.075, 0.75, 7.5, 66], "900 K": [0.072, 0.72, 7.2, 62]}, "c": {"300 K": [0.07, 0.7, 6.9, 63], "600 K": [0.068, 0.68, 6.7, 62], "900 K": [0.066, 0.66, 6.5, 60]}}, "fermi_level_above_the_conduction_band_bottom_eV": {"300 K": [-0.07, -0.01, 0.08, 0.33], "600 K": [-0.21, -0.09, 0.05, 0.33], "900 K": [-0.37, -0.19, 0.0, 0.31]}, "conductivity_mass_in_electron_masses": {"300 K": [0.55, 0.55, 0.56, 0.63], "600 K": [0.57, 0.57, 0.58, 0.64], "900 K": [0.59, 0.59, 0.6, 0.66]}, "seebeck_mass_in_electron_masses": {"300 K": [0.85, 0.87, 0.96, 1.0], "600 K": [0.99, 1.0, 1.1, 1.1], "900 K": [1.1, 1.1, 1.1, 1.2]}, "highest_power_factor_over_relaxation_time_1e10_W_per_m_K2_s": {"300 K": 8.1, "600 K": 24, "900 K": 44}, "doping_at_that_power_factor_per_cm3": {"300 K": 3e+20, "600 K": 3e+20, "900 K": 6e+20}, "seebeck_coefficient_at_that_power_factor_microvolt_per_K": {"300 K": -70, "600 K": -123, "900 K": -132}, "with_a_coefficient_of_at_least_100_microvolt_per_K": {"highest_power_factor_over_relaxation_time_1e10_W_per_m_K2_s": {"300 K": 7.4}, "doping_at_that_power_factor_per_cm3": {"300 K": 1e+20}, "seebeck_coefficient_at_that_power_factor_microvolt_per_K": {"300 K": -101}}, "gap_of_these_bands_eV": 4.12}, "ground_state": {"method": "r²SCAN", "program": "dft", "energy_above_hull_meV_per_atom": 51, "magnetic_order": "none"}, "notes_on_the_results": {"notes": ["The bands are r²SCAN's, corrected by a fit to HSE06's own levels at 42 k-points. Near the edges the fit misses a point that is left out of it by about 3 meV, on average.", "The bands have a gap of 4.12 eV, against a gap of 3.13 eV in r²SCAN with spin–orbit coupling.", "Within 0.3 eV of their bottom, the conduction bands have minima at Γ (one valley).", "The values without an axis are for grains of all orientations side by side. It can conduct under 5% as well along a as it does at best, so the coefficient there is of little use.", "The highest power factor is sought among the dopings of 10¹⁷ to 10²¹ per cm³ that give the coefficient the carriers' own sign, and leave the Fermi level within 0.5 eV of the gap. At 300 K its coefficient is under 100 μV/K in size, so the carriers' own conduction of heat would leave a poor thermoelectric.", "The remaining notes are on the crystal's structure and ground state.", "The crystal lies 51 meV per atom above another structure of this formula, a measured one (COD 2101846) in space group R3c."]}, "run_times": {"this_property": ["r²SCAN+SOC single point with band energies, 6 runs (20 atoms, 36 k-points): from 10 s (bands at 5 k-points) to 41 s (bands at 92 k-points) on 16 vCPUs, summing to 2.4 min.", "Gaussian-process model of a hybrid's correction to the bands, 3 runs: 1 to 2 s each on 4 vCPUs (AMD EPYC), summing to 5 s.", "HSE06+SOC single point with band energies, 3 runs (20 atoms, 32 k-points, light settings): from 73 s to 2.9 min (both of those: bands at 9 k-points) on 16 vCPUs, summing to 5.5 min.", "BoltzTraP2, band interpolation and Boltzmann transport (20 atoms, 16 bands, 240 irreducible k-points): 5 s on 4 vCPUs (AMD EPYC).", "BoltzTraP2, band interpolation and search for valleys (20 atoms, 16 bands, 240 irreducible k-points): 3 s on 4 vCPUs (AMD EPYC).", "Together these used 2.1 vCPU-hours."]}}